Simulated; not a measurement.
{"formula": "Ba2AgIn2", "space_group": "C2/m", "property": "Bader charges", "method": {"name": "r²SCAN, with Bader's analysis of the density", "program": "our DFT code", "known_error": "In our tests on over 100 crystals, our DFT code's and VASP's mean charges of an element differed by 0.01 e in the median, and by about 0.3 e at most, in perchlorates, where our DFT code's match a calculation with all the electrons."}, "notes": ["Sites are numbered by element in the order of the structure's list, and are given only where an element's atoms differ by 0.05 e or more.", "A Bader charge is not an oxidation state: in a salt it's usually smaller, and in an alloy it also counts how the atoms share the space.", "Our own script averages the atoms' charges, and gives any maximum of the density on a bond between two like atoms of a non-metal or metalloid to those atoms.", "Electrons between the atoms, as in an electride, count as an atom's unless the density has a maximum there."], "structure": {"cell": {"a": 11.84, "b": 5.256, "c": 12.519, "beta": 117.63}, "sites": [["Ba", "4i", 0.0865, 0, 0.3835], ["Ba", "4i", 0.3175, 0, 0.8335], ["Ag", "4i", 0.3724, 0, 0.1462], ["In", "4i", 0.0887, 0, 0.9418], ["In", "4i", 0.3863, 0, 0.386]], "relaxed_in": "r²SCAN", "starting_structure": "a calculated one from the Alexandria database"}, "values": {"mean_charges_e": {"Ba": 1.15, "Ag": -0.74, "In": -0.78}, "charges_of_unlike_sites_e": {"Ba1": 1.11, "Ba2": 1.18, "In1": -0.47, "In2": -1.08}, "mean_basin_volumes_Å3": {"Ba": 32.2, "Ag": 30.3, "In": 39.0}}, "ground_state": {"method": "r²SCAN", "program": "our DFT code", "energy_above_hull_meV_per_atom": 64, "magnetic_order": "none"}, "run_times": {"this_property": ["Our DFT code, r²SCAN single point with Bader charges (10 atoms, 288 k-points): 16 s on 16 vCPUs (AMD EPYC)."]}}